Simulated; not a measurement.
{"formula": "Ti3InB", "space_group": "Pm-3m", "property": "relaxed structure and formation energy", "method": {"name": "r²SCAN", "program": "dft", "known_error": "On alloys and other crystals with few anions or none in our tests, it missed measured formation enthalpies by 0.05 eV per atom and volumes by 1.5% on average. Its competing phases and elements may have used any of our builds. Put on one zero, their energies agreed within 0.13 meV per atom in nine of ten, but about one magnetic run in fifty ended in another state."}, "notes": ["A learned potential took the relaxation's first steps, and DFT finished it. No distortion of lower symmetry was looked for, except any that an order of spins or orbitals brings, so the crystal may be unstable against one.", "The hull is built from a list of measured and predicted phases of these elements, in the same method. Most of those were relaxed by a learned potential and then loosely by DFT, which in a few left the potential's cell as it was.", "In our tests the cohesive energies of 22 transition metals missed by 0.4 eV per atom on average, and a compound carries its elements' errors in proportion.", "Our list of phases has no other structure of this formula, so none was compared."], "caution": "Some of these results are doubtful; see the notes after them.", "values": {"formation_energy_eV_per_atom": -0.472, "energy_above_hull_meV_per_atom": 21, "cohesive_energy_eV_per_atom": 5.0, "band_gap_eV": 0.0, "states_at_fermi_level_per_eV_per_atom": 0.29, "unenhanced_sommerfeld_coefficient_mJ_per_K2_per_mol_of_atoms": 0.68, "density_g_per_cm3": 5.54, "volume_Å3_per_atom": 16.13, "magnetic_order": "antiferromagnetic", "kind_of_order_is_decided_in_this_method": true, "net_moment_μB_per_formula_unit": 0.0, "dimensions_of_bonding": 3, "is_polar": false, "nearest_neighbours_Å": {"Ti–B": 2.16, "Ti–In": 3.05}, "neighbours": {"Ti": "2 B at 2.16 Å (180° apart), 8 Ti at 3.05 Å and 4 In at 3.05 Å", "In": "12 Ti at 3.05 Å [cuboctahedron]", "B": "6 Ti at 2.16 Å [BTi₆ octahedron]"}, "lowest_mixture_of_other_formulas": [{"formula": "Ti2In", "space_group": "I4/mmm", "share_of_atoms": 0.6, "formation_energy_eV_per_atom": -0.227, "structure_is_from": "OQMD"}, {"formula": "TiB", "space_group": "Pnma", "share_of_atoms": 0.4, "formation_energy_eV_per_atom": -0.893, "structure_is_from": "the Materials Project"}], "energy_above_that_mixture_meV_per_atom": 21}, "structure": {"cell": {"a": 4.32}, "sites": [["Ti", "3c", 0, 0.5, 0.5], ["In", "1a", 0, 0, 0], ["B", "1b", 0.5, 0.5, 0.5]], "relaxed_in": "r²SCAN", "before_relaxation": {"source": "a calculated one, made by putting other elements into a structure from the Materials Project or the Crystallography Open Database and relaxing it with the learned potential PET-OMat", "space_group": "Pm-3m", "cell": {"a": 4.332}, "sites": [["Ti", "3c", 0, 0.5, 0.5], ["In", "1a", 0, 0, 0], ["B", "1b", 0.5, 0.5, 0.5]]}}, "notes_on_the_results": {"notes": ["The states at the Fermi level are averaged over about 0.1 eV. Its bands overlap so little that this average may be what gives it most of them, so they and the Sommerfeld coefficient are only rough.", "The formation energy is relative to ω-Ti (lower in r²SCAN than its usual form), tetragonal In and α-rhombohedral B.", "DFT often gives a metal weak moments that the real one lacks, so this one's may not be real.", "In its magnetic order, a distortion strains the crystal by up to 0.3%, which is averaged out in the structure that is given.", "It has no gap, as the valence and conduction bands overlap, by at least 0.06 eV."]}, "run_times": {"relaxation_and_ground_state": ["The learned potential PET-MAD, first guess at the structure, which DFT may not use (5 atoms): 15 s on 4 vCPUs (Intel Xeon).", "r²SCAN single point, 9 runs: from 3 s (5 atoms, 1,024 k-points) to 15 s (10 atoms, 216 k-points, spin-polarised, light settings) on 4 vCPUs, summing to 74 s.", "r²SCAN relaxation, 4 runs: from 6 s (5 atoms, 500 k-points, 5 steps) to 31 s (10 atoms, 8×8×8 k-mesh, spin-polarised, 3 steps) on 4 vCPUs, summing to 84 s.", "r²SCAN single point with band energies, 3 runs (10 atoms, 8×8×8 k-mesh, spin-polarised): from 17 s (bands at 15 k-points) to 40 s (bands at 162 k-points) on 4 vCPUs (Intel Xeon), summing to 92 s.", "r²SCAN single point with band energies (10 atoms, 8×8×8 k-mesh, bands at 506 k-points, spin-polarised): 4 s on one H100 GPU.", "Together these used 18 vCPU-minutes and 4 s of an H100."]}}